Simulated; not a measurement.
{"formula": "Cs2BaU2Se7", "space_group": "I4/mmm", "property": "refractive index and optical absorption", "method": {"name": "r²SCAN+rVV10 by independent particles, moved to HSE06's gap, without excitons, local fields, phonons or spin–orbit coupling", "program": "dft", "known_error": "We have no test on magnets, and in our tests on 54 other crystals with direct gaps over 1.2 eV, it missed the refractive index measured below the gap by 3% on average."}, "notes": ["In a magnet one shift for all transitions is crude, and those within an ion's own shell, which colour many such crystals, are missing. With uranium, spin–orbit coupling could lower the edge by anything from almost nothing to about 1.2 eV, and no value from this spectrum is corrected for that. If p, d or f levels of uranium form a band edge, spin–orbit coupling mixes them, which can brighten a weak or forbidden transition, though not one that parity forbids, and can shrink the spread between polarisations. r²SCAN+rVV10 misplaces the f levels of uranium, so the transitions from or to them are unreliable.", "Spin–orbit coupling, which is left out, splits a partly filled f shell, and may change the gap and this spectrum markedly.", "The onsets share the error of HSE06's gap. We have no test on such magnets, and in our tests on four magnetic dioxides of actinides HSE06 missed the measured gap by 0.3 eV on average.", "The remaining notes are on the crystal's structure and ground state.", "A partly filled 5f shell has several states in r²SCAN, and a calculation can end in one that is up to 0.1 eV per atom above the lowest, with another gap and another ranking of the magnetic orders.", "The ground state's moments on uranium are the spins alone, without the orbital moments that spin–orbit coupling brings. The real moments on uranium, and their order, may be quite different, or they may vanish.", "r²SCAN puts the filled 5f levels of uranium too high and the empty ones too low, so the real gap may be much wider than r²SCAN's.", "With spin–orbit coupling a gap in r²SCAN+rVV10 is usually too narrow, so it needn't be nearer the real one than the gap without.", "r²SCAN+rVV10 can choose the wrong magnetic order, or give one to a crystal that really has none."], "caution": "Some of these results are doubtful; see the notes after them.", "structure": {"cell": {"a": 5.45, "c": 28.36}, "sites": [["Cs", "4e", 0, 0, 0.1844], ["Ba", "2a", 0, 0, 0], ["U", "4e", 0, 0, 0.4039], ["Se", "2b", 0, 0, 0.5], ["Se", "4e", 0, 0, 0.3125], ["Se", "8g", 0, 0.5, 0.0861]], "relaxed_in": "r²SCAN+rVV10", "starting_structure": "a calculated one from the Alexandria database"}, "values": {"refractive_index_at_long_wavelengths": 2.64, "electronic_permittivity": 6.99, "refractive_index_at_589_nm": 2.66, "refractive_index_at_589_nm_by_polarisation": {"across c": 2.26, "along c": 3.42}, "birefringence_at_long_wavelengths": 0.042, "birefringence_at_589_nm": 1.16, "abbe_number": null, "onset_of_direct_absorption_at_1_per_μm_eV": 1.65, "onset_above_band_gap_eV": 0.24, "onset_of_direct_absorption_at_10_per_μm_eV": 1.77, "direct_absorption_at_589_nm_per_μm": 16, "efficiency_of_an_ideal_solar_cell_0.5_μm_thick_by_direct_absorption_percent": 26.4}, "ground_state": {"method": "r²SCAN+rVV10", "program": "dft", "energy_above_hull_meV_per_atom": 21, "magnetic_order": "antiferromagnetic"}, "notes_on_the_results": {"notes": ["Every transition is moved up by 0.62 eV, which makes the least direct gap 1.47 eV, as in HSE06. The band gap in HSE06 is 1.41 eV, and without phonons nothing is absorbed between the two.", "The transition across r²SCAN+rVV10's least direct gap is forbidden or nearly so: its Kane energy 2|p|²/m is under 0.01 eV. The first transition at that point whose mean Kane energy is 1 eV or more lies 0.30 eV higher.", "Some polarisation reaches 1 per μm at 1.59 eV, and at 1.70 eV all of them do, a spread of 0.10 eV. By axis, it is first reached at 1.65 eV across c and 1.59 eV along c. In between, the strongest absorption falls back to 0.90 per μm, at 1.62 eV.", "Up to 8 eV, the mean ε₂, smoothed by 0.1 eV, has peaks of 5.9 at 1.9 eV, 5.0 at 2.8 eV, 5.9 at 3.2 eV and 6.8 at 5.4 eV.", "Light of 589 nm lies above the direct gap, so the index there is the real part of a complex one, which we haven't tested and which can change fast with the wavelength. The mean index doesn't rise from 656 nm to 486, where it is 2.87 and 2.72, so it has no Abbe number.", "Sunlight (AM1.5G) offers 32.4 mA/cm² above the band gap of 1.41 eV, of which a film 500 nm thick on a mirror, with no reflection at its front, absorbs 25.9 by direct transitions. With only the radiative loss of a perfect absorber with that gap, a film's efficiency would be 26.4%.", "The order of its spins splits polarisations that the given structure makes alike, so the spread of the onsets is unsure, and the birefringence may owe something to that order.", "The remaining notes are on the crystal's structure and ground state.", "The ground state's band edges weren't searched for again with spin–orbit coupling, so its gap with that may be too wide."]}, "run_times": {"this_property": ["HSE06 single point with band energies, 2 runs (24 atoms, 15 k-points, bands at 7 k-points, spin-polarised): 18 to 25 min each on 32 vCPUs (Intel Xeon).", "PBEsol+U single point, 2 runs (24 atoms, 6 k-points, spin-polarised): 51 s to 2.2 min each on 4 vCPUs (Intel Xeon).", "PBEsol+U search for the lowest filling of the orbitals (24 atoms, 6 k-points, spin-polarised, light settings): 13 min on 4 vCPUs (Intel Xeon).", "r²SCAN+rVV10 single point with independent-particle optics, 2 runs (24 atoms, 48 k-points, spin-polarised): 3.1 min (1 k-point for the optics, 98 empty bands) and 36 min (201 empty bands, k·p interpolation between the k-points) on 16 vCPUs.", "Together these used 34 vCPU-hours."]}}